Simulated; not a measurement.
{"formula": "Eu6IO12", "space_group": "R-3", "property": "band gap", "method": {"name": "HSE06, without phonons or spin–orbit coupling", "program": "dft", "known_error": "In our tests HSE06 and r²SCAN disagreed on which magnets are half-metals, as on Co₂MnSi and Co₂FeSi, and we have no test of one spin's gap against measurement."}, "notes": ["HSE06 exaggerates a metal's splitting of the spins, and can make a half-metal of one that really has no such gap, or no moments.", "The calculation keeps the crystal's symmetry, so it could miss a gap that needs orbitals or charges to order, or atoms to pair.", "The remaining notes are on the crystal's structure and ground state.", "r²SCAN can make the volume of a compound of divalent Eu 5% too small. It also binds trivalent Eu too weakly, by about 0.6 eV for each Eu atom beyond its usual error, in our test against measurement.", "r²SCAN can choose the wrong magnetic order in a metal."], "caution": "The crystal's structure or ground state is in some doubt; see the notes after the results.", "structure": {"cell": {"a": 10.005, "c": 9.668}, "sites": [["Eu", "18f", 0.0423, 0.2517, 0.6455], ["I", "3a", 0, 0, 0], ["O", "18f", 0.0322, 0.227, 0.4029], ["O", "18f", 0.0435, 0.1765, 0.8921]], "relaxed_in": "r²SCAN", "starting_structure": "a guess, made by putting other elements into another crystal's structure, and relaxing or resizing it with learned potentials"}, "values": {"band_gap_eV": 0.0, "gap_of_one_spin_eV": 3.89}, "ground_state": {"method": "r²SCAN", "program": "dft", "energy_above_hull_meV_per_atom": 0, "band_gap_eV": 0.0, "band_gap_with_spin_orbit_eV": 0.0, "magnetic_order": "ferromagnetic"}, "notes_on_the_results": {"notes": ["The bands touch, cross or nearly do, so any gap is under 0.05 eV.", "The band edges aren't followed once the gap has closed, so how far the bands overlap or have crossed is unknown.", "It is a half-metal in HSE06: the minority spin has a gap of 3.89 eV, with the Fermi level about 3.5 eV above the gap's lower edge.", "In r²SCAN it is a half-metal too.", "The remaining notes are on the crystal's structure and ground state.", "Its Eu has a moment of about 6 μB, which marks it as trivalent, or nearly so. The real trivalent ion has no moment in its ground state, since its orbital moment, which is left out here, cancels its spin. r²SCAN also puts its one empty majority-spin 4f level at or just above the Fermi level, which closes any real gap or makes it far too narrow.", "r²SCAN puts europium's filled 4f states too high, which often closes a gap, and then makes its magnetic order unreliable. In that functional the crystal's electrons nearly fill whole bands, so the real one may well be a semiconductor."]}, "run_times": {"this_property": ["HSE06 single point with band energies (19 atoms, 4×4×4 k-mesh, bands at 4 k-points, spin-polarised): 81 s on 16 vCPUs (AMD EPYC).", "HSE06 single point with band energies (19 atoms, 4×4×4 k-mesh, bands at 4 k-points, spin-polarised): 3.7 min on 32 vCPUs (Intel Xeon).", "PBEsol+U single point, 2 runs (19 atoms, 3×3×3 k-mesh, spin-polarised): 10 to 12 s each on 4 vCPUs (Intel Xeon).", "PBEsol+U search for the lowest filling of the orbitals (19 atoms, 3×3×3 k-mesh, spin-polarised, light settings): 7.7 min on 4 vCPUs (Intel Xeon).", "Together these used 2.9 vCPU-hours."]}}